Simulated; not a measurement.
{"formula": "Sc5As2", "space_group": "C2/c", "property": "relaxed structure and formation energy", "method": {"name": "r²SCAN", "program": "dft", "known_error": "On compounds other than oxides and halides in our tests, it missed measured formation enthalpies by 0.06 eV per atom and volumes by 1.6% on average. Its competing phases and elements may have used any of our builds. Put on one zero, their energies agreed within 0.13 meV per atom in nine of ten, but about one magnetic run in fifty ended in another state."}, "notes": ["A learned potential took the relaxation's first steps, and DFT finished it. No distortion of lower symmetry was looked for, except any that an order of spins or orbitals brings, so the crystal may be unstable against one.", "The hull is built from a list of measured and predicted phases of these elements, in the same method. Most of those were relaxed by a learned potential and then loosely by DFT, which in a few left the potential's cell as it was.", "In our tests the cohesive energies of 22 transition metals missed by 0.4 eV per atom on average, and a compound carries its elements' errors in proportion.", "The states at the Fermi level are averaged over about 0.1 eV.", "A label such as Sc1 counts that element's sites, in the structure's order.", "Our list of phases has no other structure of this formula, so none was compared."], "caution": "Some of these results are doubtful; see the notes after them.", "values": {"formation_energy_eV_per_atom": -0.911, "energy_above_hull_meV_per_atom": 38, "cohesive_energy_eV_per_atom": 4.61, "band_gap_eV": 0.0, "states_at_fermi_level_per_eV_per_atom": 0.8, "unenhanced_sommerfeld_coefficient_mJ_per_K2_per_mol_of_atoms": 1.88, "density_g_per_cm3": 4.15, "volume_Å3_per_atom": 21.41, "magnetic_order": "ferromagnetic", "kind_of_order_is_decided_in_this_method": false, "net_moment_μB_per_formula_unit": 1.45, "dimensions_of_bonding": 3, "is_polar": false, "nearest_neighbours_Å": {"Sc–As": 2.68}, "neighbours": {"Sc1": "4 As (2 at 2.68 and 2 at 2.71 Å) and 8 Sc at 3.20 to 3.51 Å", "Sc2": "4 As (2 at 2.73 to 2.76, 1 at 3.14 and 1 at 3.54 Å, the nearest two 141° apart) and 12 Sc at 3.20 to 3.75 Å", "Sc3": "3 As (1 at 2.74, 1 at 2.80 and 1 at 2.82 Å) and 11 Sc at 3.19 to 3.73 Å", "As": "9 Sc (8 at 2.68 to 3.14 and 1 at 3.54 Å)"}, "lowest_mixture_of_other_formulas": [{"formula": "Sc7As3", "space_group": "I4/mcm", "share_of_atoms": 0.952, "formation_energy_eV_per_atom": -0.996, "structure_is_from": "the Materials Project"}, {"formula": "Sc", "share_of_atoms": 0.048}], "energy_above_that_mixture_meV_per_atom": 38}, "structure": {"cell": {"a": 14.564, "b": 5.88, "c": 7.055, "beta": 97.15}, "sites": [["Sc", "4e", 0, 0.1271, 0.25], ["Sc", "8f", 0.0927, 0.3928, 0.9266], ["Sc", "8f", 0.2259, 0.0926, 0.3162], ["As", "8f", 0.1051, 0.1781, 0.5872]], "relaxed_in": "r²SCAN", "before_relaxation": {"source": "a calculated one from the Alexandria database", "space_group": "C2/c", "cell": {"a": 14.52, "b": 5.775, "c": 7.172, "beta": 96.95}, "sites": [["Sc", "4e", 0, 0.1323, 0.25], ["Sc", "8f", 0.0905, 0.3821, 0.9235], ["Sc", "8f", 0.2283, 0.0793, 0.3229], ["As", "8f", 0.1053, 0.1765, 0.5836]]}}, "notes_on_the_results": {"notes": ["Through its 4 As, Sc1 shares faces with 2 Sc, edges with 6 Sc, and corners with 14 Sc (Sc–As–Sc 75 to 140°). Through its 4 As, Sc2 shares a face with 1 Sc, edges with 5 Sc, and corners with 19 Sc (Sc–As–Sc 69 to 143°). Through its 3 As, Sc3 shares edges with 3 Sc, and corners with 18 Sc (Sc–As–Sc 69 to 143°).", "The formation energy is relative to hcp Sc (ferromagnetic in r²SCAN, unlike the real metal; the moments lower that metal by about 40 meV per Sc atom) and black As (not its usual form).", "The relaxed crystal is itself among the listed phases, one from Alexandria.", "The magnetic order is undecided, since a rougher run with opposed spins, which are slight within the atomic spheres, ended near or below parallel spins and wasn't followed up. DFT often gives a metal weak moments that the real one lacks, so this one's may not be real."]}, "run_times": {"relaxation_and_ground_state": ["The learned potential PET-MAD, first guess at the structure, which DFT may not use (14 atoms): 12 s on 4 vCPUs (AMD EPYC).", "r²SCAN single point, 3 runs (14 atoms): from 39 s (36 k-points, spin-polarised) to 4.8 min (320 k-points, spin-polarised) on 4 vCPUs (Intel Xeon), summing to 6.4 min.", "r²SCAN relaxation (14 atoms, 162 k-points, spin-polarised, 5 steps): 5 s on one H100 GPU.", "r²SCAN relaxation (14 atoms, 162 k-points, 5 steps): 67 s on 4 vCPUs (Intel Xeon 6975P-C).", "r²SCAN single point, 20 runs (light settings): from 7 s (14 atoms, 162 k-points) to 84 s (14 atoms, 162 k-points, spin-polarised) on 16 vCPUs (AMD EPYC), summing to 16 min.", "r²SCAN single point with band energies (14 atoms, 320 k-points, bands at 236 k-points, spin-polarised): 58 s on 16 vCPUs (AMD EPYC).", "Together these used 5.0 vCPU-hours and 5 s of an H100."]}}